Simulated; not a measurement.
{"formula": "SrMnF5", "space_group": "C2/c", "property": "effective masses", "method": {"name": "r²SCAN+U without spin–orbit coupling or phonons, as the bare bands' conductivity masses, averaged over each edge's carriers at 300 K", "program": "The DFT code and BoltzTraP2 26.3.1"}, "notes": ["A carrier's mass is the harmonic mean over directions.", "The distance to the next band is the least at one k-point, among the states within 0.1 eV of the edge.", "The moments are held in their order, which a real crystal may have lost at 300 K. Another order, even of nearly the same energy, can halve or double a heavy mass.", "Values are capped at 50 mₑ. A heavier mass is only rough, and the interpolation's noise can make it far too light.", "These masses can depend strongly on the U, and with the same U two codes differed by a quarter in one of our tests. Real carriers in such a crystal may hop as small polarons, which are left out.", "Coordinates of k are in the reciprocal axes of the conventional cell.", "The remaining notes are on the crystal's structure and ground state.", "In our tests on five chlorides and bromides, the gap in r²SCAN with a U was up to 1.5 eV too narrow. We have tested no fluoride, whose gap may be several eV too narrow.", "r²SCAN+U can choose the wrong magnetic order, or give one to a crystal that really has none."], "caution": "Some of these results are doubtful; see the notes after them.", "structure": {"cell": {"a": 6.249, "b": 8.725, "c": 7.459, "beta": 100.32}, "sites": [["Sr", "4e", 0, 0.3832, 0.25], ["Mn", "4a", 0, 0, 0], ["F", "4e", 0, 0.1064, 0.25], ["F", "8f", 0.1128, 0.1778, 0.6062], ["F", "8f", 0.2048, 0.4382, 0.995]], "relaxed_in": "r²SCAN+U (U = 1.7 eV on Mn)", "starting_structure": "a calculated one from the Alexandria database"}, "values": {"electron_mass_mₑ": 11, "electron_masses_by_direction_mₑ": {"along a": 5.2, "along b": 12, "normal to the ab plane": "over 50"}, "electron_density_of_states_mass_mₑ": 10, "effective_density_of_conduction_states_at_300_K_per_cm3": 8e+20, "conduction_bottom_at": "zone-boundary point k = (0, 1, 0)", "distance_to_the_next_conduction_band_of_its_spin_eV": 1.95, "hole_mass_mₑ": 9.6, "hole_masses_by_direction_mₑ": {"at 12° from c": 5.1, "at 12° from the normal to the bc plane": 11, "along b": 46}, "hole_density_of_states_mass_mₑ": 9.0, "effective_density_of_valence_states_at_300_K_per_cm3": 6.8e+20, "valence_top_at": "zone-boundary point k = (0.5, 0.5, −0.5)", "distance_to_the_next_valence_band_of_its_spin_eV": 1.26}, "ground_state": {"method": "r²SCAN+U", "program": "dft", "energy_above_hull_meV_per_atom": 10, "magnetic_order": "antiferromagnetic"}, "notes_on_the_results": {"notes": ["Electrons, whose edge lies at the zone-boundary point k = (0, 1, 0): 5.22 mₑ along a, 11.6 along b and 330 normal to the ab plane, with a harmonic mean of 10.7. Their density-of-states mass, with all bands and valleys, is 10.0 mₑ. At the edge's own wavevector, the next band of its spin lies 2.03 eV higher. Among the states within 0.1 eV of the edge, that vertical distance falls to about 1.95 eV.", "The gap of these bands, 2.22 eV, is well under HSE06's, 4.02, but HSE06 can overstate the gaps of such compounds, so either may be the nearer.", "The remaining notes are on the crystal's structure and ground state.", "The crystal lies 10 meV per atom above another structure of this formula, one built by analogy with a form of CaMnF₅, in space group C2/c too but with its atoms arranged differently."], "on_the_method": {"known_error": "We have no test on magnets or on bands as narrow as its electrons' and holes', whose masses depend strongly on the functional and the U, and whose real carriers often hop as small polarons."}}, "run_times": {"this_property": ["r²SCAN+U single point with band energies, 4 runs (14 atoms, 216 k-points, spin-polarised): from 28 s (bands at 127 k-points) to 45 s (bands at 320 k-points) on 16 vCPUs (AMD EPYC), summing to 2.5 min.", "BoltzTraP2, band interpolation and Boltzmann transport (14 atoms, 4 bands, 388 irreducible k-points): 4 s on 4 vCPUs (AMD EPYC).", "Together these used 41 vCPU-minutes."]}}